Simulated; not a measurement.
{"material": "Al0.83Sc0.17N with Y on 16.7% of the cation sites, stress-free", "series": ["Wurtzites with 8 Y on cation sites, in a cell of 48 formula units, stress-free: the host changes", "Al0.83Sc0.17N with 8 X on cation sites, in a cell of 48 formula units, stress-free: the element X changes", "Al0.83Sc0.17N with n Y on cation sites, in a cell of 48 formula units, stress-free: the number n changes"], "method": "Plane-wave PAW DFT in our DFT code, with static nuclei, in a neutral periodic cell of 48 formula units, Al32Sc8Y8N48. Structures were searched with the learned potential PET-MAD, which also proposed the steps, and relaxed on r²SCAN+rVV10's forces at the k-point (¼, ¼, ¼). Values in r²SCAN, PBEsol and LDA are each relaxed again in that functional, on its own lattice, and HSE06's are single points on the r²SCAN+rVV10 structures. Energies, gaps and charges are taken on four k-points that include Γ, after a search for lower electronic states, which also tries spin in the main method, and in the others if the gap is narrow. A gap is between the last filled and the first empty level there, a defect's included. The smooth cutoff is centred at 570 eV, or 510 eV in HSE06. The cell's size and c/a are free, and it keeps its hexagonal shape. The cations are in one fixed quasi-random arrangement. Coordinations are Hoppe's effective ones, with their weighted bond lengths. The dopants' and vacancies' sites aren't searched again in the reversed state, so it can differ in energy. Uniform reversal is a climbing elastic band on which the columns of atoms along c are held in step. The atoms are otherwise free. A barrier is its top over the starting state. That top wasn't tested for a second unstable direction, so a lower way may lie beside it. The polarisation is half the charge that a reversal moves along c, by Berry phases. Those phases, and the images' and the reversed state's energies, are at (¼, ¼, ¼). The steepest slope is the field along c at which the band's own path would run downhill throughout. Nothing is relaxed in a field, so it only estimates the intrinsic coercive field. Real films switch by nuclei and moving walls, at lower fields. The free path holds no atoms, and its barrier depends on the cell's size. It was searched with PET-MAD, on which its way between the saddles rests. The other methods have only the saddle that is highest in the main one.", "known_errors": ["The checks against measurements give mean differences, for r²SCAN+rVV10 unless another method is named. Our marks were set beforehand. A value's is in brackets, and changes between compositions or stresses have to be within 50% of their size, with 80% going the right way.", "The polarisation, against the remanent one of AlScN, AlBN, AlYN, AlGdN, GaScN and ZnMgO films: 7% off on 15 values (mark 10%); the changes are 37% off; 6 of 6 go the right way. This met our marks.", "The steepest slope of a uniform reversal's energy against its polarisation, in stress-free cells, against alloy films' coercive fields: 4.0 times as large on 9 values (mark 50%). This missed our marks. In clamped AlScN it's 6 times. Films switch by nuclei and moving walls.", "That slope's relative changes, against those of coercive fields: the changes are 39% off; 12 of 14 go the right way. This met our marks.", "Barriers have no measured values. Other dopants weren't checked, nor the effects of vacancies.", "VASP's r²SCAN+rVV10 differs by 1% on 6 barriers (of 228 meV per formula unit on average).", "In undoped crystals, on 24 barriers (of 409 meV per formula unit on average), the differences from the RPA are 3% for r²SCAN+rVV10, 4% for r²SCAN, 8% for PBEsol, 4% for LDA and 2% for HSE06.", "The free path is searched twice, the second time harder, and the lower sound one is kept. ", "Our DFT code warns that the Berry phases' mesh is coarse, but 2×2×4 k-points changed 7 polarisations by 0.2% at most.", "Another quasi-random arrangement of the dopants changed 12 uniform barriers by 4% on average, and 19 meV per formula unit at most."], "starting_state": {"r²SCAN+rVV10": {"a_A": 3.307, "c_A": 5.078, "c_over_a": 1.535, "mean_u": 0.3943, "least_and_most_buckling_of_a_column_A": [0.28, 0.68], "volume_per_cation_site_A3": 24.05, "by_element": {"Al": {"coordination": 3.9, "bond_A": 1.915, "bader_charge_e": 2.49}, "Y": {"coordination": 4.0, "bond_A": 2.211, "bader_charge_e": 1.96}, "Sc": {"coordination": 4.0, "bond_A": 2.09, "bader_charge_e": 1.89}, "N": {"coordination": 3.6, "bond_A": 1.956, "bader_charge_e": -2.3}}}, "gap_eV": {"r²SCAN+rVV10": 3.46, "HSE06": 4.25}}, "uniform_reversal": {"by the layered hexagonal structure": {"motion": "Each buckled layer flattens, and buckles the other way.", "barrier_meV_per_formula_unit": {"r²SCAN+rVV10": 149.7, "r²SCAN": 158.6, "PBEsol": 109.5, "LDA": 106.4, "HSE06": 143.9}, "polarisation_uC_per_cm2": {"r²SCAN+rVV10": 107.6, "r²SCAN": 107.9, "PBEsol": 106.1, "LDA": 107.1}, "steepest_slope_as_a_field_there_and_back_MV_per_cm": {"r²SCAN+rVV10": [18.2, 20.6], "r²SCAN": [19.3, 21.6], "PBEsol": [14.1, 16.2], "LDA": [14.1, 16.3]}, "reversed_state's_energy_meV_per_formula_unit": {"r²SCAN+rVV10": -11.3, "r²SCAN": -11.1, "PBEsol": -9.9, "LDA": -10.3}, "r²SCAN+rVV10": {"anions'_mean_travel_against_the_cations_A": 1.078, "effective_charge_of_an_anion_over_that_travel_e": -2.99, "images": {"charge_switched_uC_per_cm2": [0.0, 6.8, 16.0, 28.8, 47.1, 73.5, 109.6, 144.9, 170.8, 188.6, 200.4, 208.8, 215.1], "energy_meV_per_formula_unit": [0.0, 8.3, 31.4, 66.0, 105.2, 137.2, 148.9, 136.6, 101.3, 57.8, 21.7, -2.3, -11.3], "largest_force_left_eV_per_A": 0.03}}, "top": {"r²SCAN+rVV10": {"a_A": 3.472, "c_A": 4.422, "c_over_a": 1.274, "mean_u": 0.502, "least_and_most_buckling_of_a_column_A": [-0.02, 0.01], "volume_per_cation_site_A3": 23.08, "by_element": {"Al": {"coordination": 4.2, "bond_A": 1.973, "bader_charge_e": 2.5}, "Y": {"coordination": 4.8, "bond_A": 2.233, "bader_charge_e": 1.95}, "Sc": {"coordination": 4.7, "bond_A": 2.114, "bader_charge_e": 1.89}, "N": {"coordination": 4.2, "bond_A": 2.02, "bader_charge_e": -2.31}}}, "gap_eV": {"r²SCAN+rVV10": 1.91, "HSE06": 2.66}}}}, "lowest_free_path_found": {"search": "PET-MAD relaxed 10 paths, towards 1 reversed state. The one that was kept, by its r²SCAN+rVV10 top, began as the route by the layered hexagonal structure, taken by single columns. It has 17 high summits in PET-MAD, of which r²SCAN+rVV10 refined 2.", "barrier_meV_per_formula_unit": {"r²SCAN+rVV10": 46.3, "r²SCAN": 42.3, "PBEsol": 46.0, "LDA": 49.1, "HSE06": 40.6}, "r²SCAN+rVV10": {"barrier_eV_per_cell": 2.22, "barrier_over_the_lowest_uniform_one": 0.31, "columns_at_the_top": {"under a fifth of the way": 13, "on their way": 1, "over four fifths of the way": 10}}, "top": {"r²SCAN+rVV10": {"a_A": 3.314, "c_A": 5.144, "c_over_a": 1.552, "mean_u": 0.4851, "least_and_most_buckling_of_a_column_A": [-0.7, 0.71], "volume_per_cation_site_A3": 24.47, "by_element": {"Al": {"coordination": 3.9, "bond_A": 1.908, "bader_charge_e": 2.49}, "Y": {"coordination": 4.1, "bond_A": 2.224, "bader_charge_e": 1.98}, "Sc": {"coordination": 4.0, "bond_A": 2.09, "bader_charge_e": 1.89}, "N": {"coordination": 3.5, "bond_A": 1.951, "bader_charge_e": -2.3}}}, "gap_eV": {"r²SCAN+rVV10": 3.16, "HSE06": 3.87}}}, "changes": {"from": "AlN with Sc on 16.7% of the cation sites, stress-free", "the barrier to uniform reversal by the layered hexagonal structure, in meV per formula unit": {"r²SCAN+rVV10": 0.3, "r²SCAN": -0.1, "PBEsol": -6.5, "LDA": -5.3, "HSE06": -3.0, "methods_agree_on_the_sign": "too close to tell"}, "the barrier on the lowest free path found, in meV per formula unit": {"r²SCAN+rVV10": -30.5, "r²SCAN": -31.7, "PBEsol": -27.8, "LDA": -27.3, "HSE06": -33.1, "methods_agree_on_the_sign": "yes"}, "the polarisation that reverses by the layered hexagonal structure, in μC/cm²": {"r²SCAN+rVV10": -15.8, "r²SCAN": -15.6, "PBEsol": -16.2, "LDA": -16.7, "methods_agree_on_the_sign": "yes"}}, "r²SCAN+rVV10_structure_at_the_top_by_the_layered_hexagonal_structure": {"cell_A": [[10.415, 0.0, 0.0], [0.0, 12.026, 0.0], [0.0, 0.0, 8.844]], "fractional_positions": {"Al": "0.0053 0.9997 0.9764; 0.1695 0.2394 0.9778; 0.0008 0.1583 0.2102; 0.1721 0.4095 0.2154; 0.0006 0.0008 0.4711; 0.0009 0.1535 0.7364; 0.0070 0.4985 0.9814; 0.1656 0.7612 0.9664; 0.1661 0.9265 0.2154; 0.0087 0.5039 0.4653; 0.1655 0.7602 0.4800; 0.0043 0.6782 0.7334; 0.1621 0.9235 0.7319; 0.3274 0.9994 0.9743; 0.4962 0.2447 0.9783; 0.3399 0.1621 0.2086; 0.4930 0.4044 0.2233; 0.5080 0.2470 0.4656; 0.3386 0.1556 0.7376; 0.3323 0.4972 0.9800; 0.4905 0.7602 0.9766; 0.4930 0.9235 0.2113; 0.4871 0.7524 0.4687; 0.4926 0.9233 0.7359; 0.8424 0.2418 0.9795; 0.6674 0.1703 0.2086; 0.8372 0.2411 0.4656; 0.6689 0.1654 0.7388; 0.8340 0.7618 0.9727; 0.8365 0.9274 0.2117; 0.6571 0.4917 0.4632; 0.8417 0.9257 0.7369", "Y": "0.1710 0.2387 0.4685; 0.1663 0.4135 0.7312; 0.0048 0.6730 0.2153; 0.6634 0.0098 0.4738; 0.8433 0.4066 0.7177; 0.6632 0.4928 0.9798; 0.8347 0.7552 0.4776; 0.6587 0.6729 0.7244", "Sc": "0.3318 0.9943 0.4733; 0.4948 0.4006 0.7183; 0.3287 0.6740 0.2164; 0.3354 0.5046 0.4630; 0.3251 0.6759 0.7271; 0.6648 0.0020 0.9746; 0.8427 0.4048 0.2263; 0.6548 0.6746 0.2219", "N": "0.0030 0.0002 0.2154; 0.1711 0.2416 0.2073; 0.9859 0.1549 0.4693; 0.1613 0.4220 0.4608; 0.0025 0.9991 0.7343; 0.1685 0.2237 0.7409; 0.0036 0.1609 0.9803; 0.1703 0.4122 0.9865; 0.0164 0.4906 0.2167; 0.1739 0.7742 0.2165; 0.0196 0.6633 0.4860; 0.1524 0.9174 0.4761; 0.0032 0.5237 0.7327; 0.1556 0.7670 0.7335; 0.0013 0.6722 0.9651; 0.1665 0.9226 0.9730; 0.3300 0.0030 0.2158; 0.5007 0.2433 0.2125; 0.3616 0.1620 0.4718; 0.5015 0.4035 0.4642; 0.3295 0.9981 0.7332; 0.5008 0.2280 0.7343; 0.3359 0.1605 0.9775; 0.4790 0.4026 0.9800; 0.3351 0.4907 0.2184; 0.4915 0.7678 0.2126; 0.3255 0.6816 0.4730; 0.4934 0.9036 0.4721; 0.3423 0.5056 0.7273; 0.4857 0.7708 0.7348; 0.3276 0.6672 0.9746; 0.4850 0.9195 0.9772; 0.6631 0.0061 0.2150; 0.8377 0.2314 0.2167; 0.6712 0.1916 0.4719; 0.8463 0.4132 0.4640; 0.6648 0.0006 0.7346; 0.8389 0.2221 0.7316; 0.6690 0.1799 0.9770; 0.8561 0.4033 0.9805; 0.6564 0.4880 0.2349; 0.8228 0.7702 0.2121; 0.6375 0.6576 0.4640; 0.8481 0.9300 0.4745; 0.6595 0.4894 0.7100; 0.8471 0.7669 0.7402; 0.6609 0.6842 0.9790; 0.8452 0.9220 0.9764"}}, "run_times": ["one route's r²SCAN+rVV10 relaxations and elastic bands in our DFT code, with starts and steps from PET-MAD (96 atoms): 744 s on 8 vCPUs (AMD EPYC).", "a search for paths with PET-MAD, and its r²SCAN+rVV10 saddles in our DFT code, 2 runs (96 atoms): 2,955 to 6,070 s each on 16 vCPUs (AMD EPYC).", "r²SCAN+rVV10 single points in our DFT code, with a search for lower electronic states and Bader charges (96 atoms): 339 s on 16 vCPUs (AMD EPYC).", "the phases, bands and saddle relaxed again in r²SCAN, in our DFT code, with steps from PET-MAD (96 atoms): 658 s on 8 vCPUs (AMD EPYC).", "r²SCAN single points in our DFT code, with a search for lower electronic states (96 atoms): 160 s on 16 vCPUs (AMD EPYC).", "the phases, bands and saddle relaxed again in PBEsol, in our DFT code, with steps from PET-MAD (96 atoms): 585 s on 8 vCPUs (AMD EPYC).", "PBEsol single points in our DFT code, with a search for lower electronic states (96 atoms): 55 s on 16 vCPUs (AMD EPYC).", "the phases, bands and saddle relaxed again in LDA, in our DFT code, with steps from PET-MAD (96 atoms): 427 s on 8 vCPUs (AMD EPYC).", "LDA single points in our DFT code, with a search for lower electronic states (96 atoms): 47 s on 16 vCPUs (AMD EPYC).", "HSE06 single points in our DFT code, with a search for lower electronic states (96 atoms): 35 s on one H200.", "r²SCAN+rVV10 single points in our DFT code, with a search for lower electronic states and Berry phases (96 atoms): 312 s on 16 vCPUs (AMD EPYC).", "r²SCAN single points in our DFT code, with a search for lower electronic states and Berry phases (96 atoms): 249 s on 16 vCPUs (AMD EPYC).", "PBEsol single points in our DFT code, with a search for lower electronic states and Berry phases (96 atoms): 72 s on 16 vCPUs (AMD EPYC).", "LDA single points in our DFT code, with a search for lower electronic states and Berry phases (96 atoms): 55 s on 16 vCPUs (AMD EPYC)."]}